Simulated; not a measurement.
{"material": "HfO2 with Y on 6.25% of the cation sites and compensating vacancies on 1.56% of the O sites, as a (001) film at +1% biaxial strain", "series": ["Fluorite oxides with 2 Y on cation sites and 1 anion vacancy, in a cell of 32 formula units, as a (001) film at +1% strain: the host changes", "HfO2 with 2 X on cation sites and 1 anion vacancy, in a cell of 32 formula units, as a (001) film at +1% strain: the element X changes", "HfO2 with 2 Y on cation sites and 1 anion vacancy, in a cell of 32 formula units, as a (001) film: the strain changes"], "method": "Plane-wave PAW DFT in our DFT code, with static nuclei, in a neutral periodic cell of 32 formula units, Hf30Y2O63. Structures were searched with the learned potential PET-MAD, which also proposed the steps, and relaxed on r²SCAN+rVV10's forces at the k-point (¼, ¼, ¼). Values in r²SCAN, PBEsol and LDA are each relaxed again in that functional, on its own lattice, and HSE06's are single points on the r²SCAN+rVV10 structures. Energies, gaps and charges are taken on four k-points that include Γ, after a search for lower electronic states, which also tries spin in the main method, and in the others if the gap is narrow. A gap is between the last filled and the first empty level there, a defect's included. The smooth cutoff is centred at 570 eV, or 510 eV in HSE06. The film is a bulk cell with no surfaces, whose plane is held at this strain from the same composition's stress-free polar phase (positive is tensile). It can stretch and shear out of that plane. The polar phase's long axis is a, its polar and spacer layers alternate along b, and its polar axis is c. Space groups are those of the pure oxides. Each phase was tested for a plateau by relaxing its atoms further, towards 0.001 eV/Å, and then its cell if they moved, and any fall of over 0.5 meV per formula unit was kept. The cations are in one fixed quasi-random arrangement. Coordinations are Hoppe's effective ones, with their weighted bond lengths. PET-MAD tried each compensating vacancy or guest anion on each site in turn, separately in each stress-free phase. The search for the tetragonal phase leans against forms in which Hf and Zr lose their eighth bond, and of two searches for a sevenfold phase, one that keeps it whole is preferred to one that half collapses. Each rival phase is clamped to the same plane, in the lowest of the orientations that fit it best. The polar phase has the film's named orientation, and is listed again in its own lowest one, which is the fair match for its rivals. Lattices are in the first one's axes. The orientations that are tried follow the pure phase's shape and symmetry, so with dopants or vacancies an untried one can lie lower. The other methods keep the main one's orientations, which needn't be their lowest, as the functionals differ in how far they favour a denser one. A phase that wasn't found may last in an orientation that fits less well. Two cells' levels are lined up by the mean electrostatic potential at their O atoms. There is no vibrational, surface or interface energy.", "known_errors": ["The checks against measurements give mean differences, for r²SCAN+rVV10 unless another method is named. Our marks were set beforehand. A value's is in brackets, and changes between compositions or stresses have to be within 50% of their size, with 80% going the right way.", "The polar phase's lattice constants, against measured ones of HfO2 with Ce, Y or Zr and of ZrO2: 0.6% off on 16 values (mark 1%). This met our marks.", "The HSE06 gap, against a film of Hf0.5Zr0.5O2: 6% too high on 1 value (mark 10%). This met our marks.", "The tetragonal phase's energy over the monoclinic's at 0 K, against the heats of that change in hot HfO2 and ZrO2: 28% too high on 2 values (mark 30%); the change is 98% off. This missed our marks.", "Whether the dopants with which one lab found a high remanent polarisation (Y, La, Sr, Ba, Nd, Sm and Er) favour polar over monoclinic HfO2, at 6.25%, more than those with a low one (Al, Ga, In, Mg, Co and Ni): 42 of 42 pairs go the right way. This met our marks. The order within either group wasn't tested.", "Which way HfO2's phases move with more Y, Sr, Ba, Mg or Ce, against experiment: 5 of 6 go the right way. This met our marks. The wrong one is Mg's.", "Other dopants weren't checked, nor the effects of vacancies or strain.", "VASP's r²SCAN+rVV10 differs by 6% on 23 energies (of 36 meV per formula unit on average).", "In undoped crystals, on 33 energies (of 47 meV per formula unit on average), the differences from the RPA are 6% for r²SCAN+rVV10, 33% for r²SCAN, 13% for PBEsol, 35% for LDA and 50% for HSE06.", "A doped cell's stress-free phases are searched twice, the second time harder. So a lower form may remain.", "Another quasi-random arrangement of the dopants changed 84 energies between phases by 24% on average, and 28 meV per formula unit at most."], "doubts": ["Some of these results are doubtful; see the notes after them."], "energy_over_the_polar_phase_meV_per_formula_unit": {"monoclinic (P2₁/c)": {"r²SCAN+rVV10": -31.9, "r²SCAN": -44.7, "PBEsol": -47.6, "LDA": -38.5, "HSE06": -51.0, "methods_agree_on_the_sign": "yes"}, "antipolar orthorhombic (Pbca)": {"r²SCAN+rVV10": -18.0, "r²SCAN": -14.2, "PBEsol": -13.7, "LDA": -14.2, "HSE06": -9.2, "methods_agree_on_the_sign": "yes"}, "tetragonal (P4₂/nmc)": {"r²SCAN+rVV10": 38.2, "r²SCAN": 29.2, "PBEsol": 31.2, "LDA": 38.7, "HSE06": 26.8, "methods_agree_on_the_sign": "yes"}, "best-oriented polar": {"r²SCAN+rVV10": -5.9, "r²SCAN": -5.7, "PBEsol": -5.4, "LDA": -5.4, "HSE06": -2.9, "methods_agree_on_the_sign": "yes"}}, "lowest_of_these": {"r²SCAN+rVV10": "monoclinic", "r²SCAN": "monoclinic", "PBEsol": "monoclinic", "LDA": "monoclinic", "HSE06": "monoclinic"}, "changes": {"from": "HfO2 with Y on 6.25% of the cation sites and compensating vacancies on 1.56% of the O sites, as a (001) film at 0% biaxial strain", "the monoclinic (P2₁/c) phase's energy over that of the polar phase in the film's named orientation, in meV per formula unit": {"r²SCAN+rVV10": -4.5, "r²SCAN": -3.4, "PBEsol": -4.8, "LDA": -6.0, "HSE06": -4.0, "methods_agree_on_the_sign": "yes"}, "the antipolar orthorhombic (Pbca) phase's energy over that of the polar phase in the film's named orientation, in meV per formula unit": {"r²SCAN+rVV10": -3.4, "r²SCAN": -2.3, "PBEsol": -3.2, "LDA": -3.9, "HSE06": 1.0, "methods_agree_on_the_sign": "too close to tell"}, "the tetragonal (P4₂/nmc) phase's energy over that of the polar phase in the film's named orientation, in meV per formula unit": {"r²SCAN+rVV10": -7.8, "r²SCAN": -16.2, "PBEsol": -10.1, "LDA": -0.4, "HSE06": -13.4, "methods_agree_on_the_sign": "too close to tell", "note": "In the other case the tetragonal cell has lost many of its eighth bonds."}, "the best-oriented polar phase's energy over that of the polar phase in the film's named orientation, in meV per formula unit": {"r²SCAN+rVV10": -5.9, "r²SCAN": -5.7, "PBEsol": -5.4, "LDA": -5.4, "HSE06": -2.9, "methods_agree_on_the_sign": "yes"}, "the polar phase's gap, in eV": {"r²SCAN+rVV10": 0.0, "r²SCAN": 0.0, "PBEsol": 0.01, "LDA": 0.0, "HSE06": 0.0, "methods_agree_on_the_sign": "too close to tell"}, "the polar phase's last filled and first empty levels, in eV": {"HSE06": [-0.02, -0.02]}}, "phases": {"polar orthorhombic (Pca2₁)": {"search": "PET-MAD relaxed 17 starts, of which 17 kept this phase, and r²SCAN+rVV10 refined 1.", "r²SCAN+rVV10": {"a_b_c_A": [5.297, 5.085, 5.042], "angles_deg": [89.7, 90.0, 90.0], "volume_per_cation_site_A3": 33.95, "by_element": {"Y": {"coordination": 6.3, "bond_A": 2.263, "bader_charge_e": 2.24}, "Hf": {"coordination": 6.6, "bond_A": 2.136, "bader_charge_e": 2.73}, "O": {"coordination": 3.4, "bond_A": 2.14, "bader_charge_e": -1.37}}, "mean_anion_shifts_from_fluorite_A": {"tetragonal_along_a": 0.352, "polar_along_c": 0.264, "antipolar_along_c": 0.267}, "mean_stress_in_the_plane_GPa": 4.5, "rms_shift_from_the_pure_phase_A": 0.09}, "r²SCAN": {"a_b_c_A": [5.313, 5.096, 5.059], "angles_deg": [89.7, 90.0, 90.0]}, "PBEsol": {"a_b_c_A": [5.293, 5.083, 5.039], "angles_deg": [89.7, 89.9, 90.0]}, "LDA": {"a_b_c_A": [5.246, 5.042, 4.993], "angles_deg": [89.7, 89.9, 90.0]}, "gap_eV": {"r²SCAN+rVV10": 3.82, "r²SCAN": 3.91, "PBEsol": 3.43, "LDA": 3.38, "HSE06": 4.94}, "lowest_sites_found": [{"what": "anion vacancy", "bonded_sites": ["Hf", "Hf", "Y"], "nearest_dopant_A": 2.0}]}, "monoclinic (P2₁/c)": {"search": "PET-MAD relaxed 22 starts, of which 22 kept this phase, and r²SCAN+rVV10 refined 4.", "r²SCAN+rVV10": {"a_b_c_A": [5.297, 5.085, 5.226], "angles_deg": [98.9, 90.0, 90.0], "volume_per_cation_site_A3": 34.76, "by_element": {"Y": {"coordination": 6.3, "bond_A": 2.244, "bader_charge_e": 2.23}, "Hf": {"coordination": 6.7, "bond_A": 2.132, "bader_charge_e": 2.72}, "O": {"coordination": 3.4, "bond_A": 2.137, "bader_charge_e": -1.37}}, "mean_stress_in_the_plane_GPa": 3.3}, "r²SCAN": {"a_b_c_A": [5.313, 5.096, 5.257], "angles_deg": [99.1, 90.0, 90.0]}, "PBEsol": {"a_b_c_A": [5.293, 5.083, 5.239], "angles_deg": [99.3, 90.0, 90.0]}, "LDA": {"a_b_c_A": [5.246, 5.042, 5.19], "angles_deg": [99.2, 90.0, 90.0]}, "gap_eV": {"r²SCAN+rVV10": 4.04, "r²SCAN": 4.12, "PBEsol": 3.62, "LDA": 3.55, "HSE06": 5.16}, "last_filled_and_first_empty_levels'_shifts_from_the_polar_phase_eV": {"HSE06": [-0.05, 0.17]}, "lowest_sites_found": [{"what": "anion vacancy", "bonded_sites": ["Hf", "Hf", "Y"], "nearest_dopant_A": 2.1}]}, "antipolar orthorhombic (Pbca)": {"search": "PET-MAD relaxed 18 starts, of which 18 kept this phase, and r²SCAN+rVV10 refined 2.", "r²SCAN+rVV10": {"a_b_c_A": [5.297, 5.085, 4.99], "angles_deg": [89.6, 90.0, 90.0], "volume_per_cation_site_A3": 33.6, "by_element": {"Y": {"coordination": 6.9, "bond_A": 2.291, "bader_charge_e": 2.25}, "Hf": {"coordination": 6.7, "bond_A": 2.133, "bader_charge_e": 2.73}, "O": {"coordination": 3.4, "bond_A": 2.138, "bader_charge_e": -1.37}}, "mean_stress_in_the_plane_GPa": 3.2}, "r²SCAN": {"a_b_c_A": [5.313, 5.096, 5.005], "angles_deg": [89.7, 90.1, 90.0]}, "PBEsol": {"a_b_c_A": [5.293, 5.083, 4.989], "angles_deg": [89.7, 90.1, 90.0]}, "LDA": {"a_b_c_A": [5.246, 5.042, 4.946], "angles_deg": [89.6, 90.1, 90.0]}, "gap_eV": {"r²SCAN+rVV10": 4.38, "r²SCAN": 4.45, "PBEsol": 3.89, "LDA": 3.85, "HSE06": 5.49}, "last_filled_and_first_empty_levels'_shifts_from_the_polar_phase_eV": {"HSE06": [-0.11, 0.44]}, "lowest_sites_found": [{"what": "anion vacancy", "bonded_sites": ["Hf", "Hf", "Hf", "Hf"], "nearest_dopant_A": 4.1}]}, "tetragonal (P4₂/nmc)": {"search": "PET-MAD relaxed 25 starts, of which 25 kept this phase, and r²SCAN+rVV10 refined 4.", "r²SCAN+rVV10": {"a_b_c_A": [5.297, 5.085, 5.092], "angles_deg": [91.0, 86.4, 90.0], "volume_per_cation_site_A3": 34.21, "by_element": {"Y": {"coordination": 7.5, "bond_A": 2.321, "bader_charge_e": 2.26}, "Hf": {"coordination": 6.3, "bond_A": 2.119, "bader_charge_e": 2.73}, "O": {"coordination": 3.2, "bond_A": 2.127, "bader_charge_e": -1.37}}, "mean_stress_in_the_plane_GPa": 1.0, "rms_shift_from_the_pure_phase_A": 0.35, "share_of_Hf_and_Zr_with_eight_bonds_of_those_that_vacancies_allow": 0.19}, "r²SCAN": {"a_b_c_A": [5.313, 5.096, 5.11], "angles_deg": [91.0, 86.1, 90.0]}, "PBEsol": {"a_b_c_A": [5.293, 5.083, 5.093], "angles_deg": [91.0, 86.1, 90.0]}, "LDA": {"a_b_c_A": [5.246, 5.042, 5.044], "angles_deg": [90.9, 86.4, 90.0]}, "gap_eV": {"r²SCAN+rVV10": 4.76, "r²SCAN": 4.85, "PBEsol": 4.25, "LDA": 4.19, "HSE06": 5.92}, "last_filled_and_first_empty_levels'_shifts_from_the_polar_phase_eV": {"HSE06": [0.01, 0.99]}, "lowest_sites_found": [{"what": "anion vacancy", "bonded_sites": ["Hf", "Hf", "Hf", "Hf"], "nearest_dopant_A": 4.2}]}, "non-polar orthorhombic (Pbcn)": {"search": "PET-MAD relaxed 19 starts, of which 15 kept this phase, and r²SCAN+rVV10 refined 2.", "not_found": "In r²SCAN+rVV10 it relaxed to a structure nearer to the monoclinic phase. It ended 0.10 Å rms from the pure monoclinic phase, with 0 atoms over 0.7 Å from its sites, and 9% of the way to the polar phase. That end lies at -3.7 meV per formula unit from the polar phase."}, "best-oriented polar": {"search": "PET-MAD relaxed 18 starts, of which 18 kept this phase, and r²SCAN+rVV10 refined 2.", "r²SCAN+rVV10": {"a_b_c_A": [5.297, 5.085, 5.011], "angles_deg": [89.7, 90.1, 90.0], "volume_per_cation_site_A3": 33.74, "by_element": {"Y": {"coordination": 6.3, "bond_A": 2.259, "bader_charge_e": 2.24}, "Hf": {"coordination": 6.6, "bond_A": 2.132, "bader_charge_e": 2.73}, "O": {"coordination": 3.4, "bond_A": 2.136, "bader_charge_e": -1.37}}, "mean_stress_in_the_plane_GPa": 2.4}, "r²SCAN": {"a_b_c_A": [5.313, 5.096, 5.026], "angles_deg": [89.7, 90.1, 90.0]}, "PBEsol": {"a_b_c_A": [5.293, 5.083, 5.01], "angles_deg": [89.7, 90.2, 90.0]}, "LDA": {"a_b_c_A": [5.246, 5.042, 4.967], "angles_deg": [89.7, 90.2, 90.0]}, "gap_eV": {"r²SCAN+rVV10": 3.85, "r²SCAN": 3.94, "PBEsol": 3.45, "LDA": 3.41, "HSE06": 4.97}, "last_filled_and_first_empty_levels'_shifts_from_the_polar_phase_eV": {"HSE06": [-0.01, 0.02]}}}, "r²SCAN+rVV10_structure_of_the_polar_phase": {"cell_A": [[10.594, 0.0, 0.0], [0.0, 10.169, 0.0], [0.005, 0.05, 10.085]], "fractional_positions": {"Y": "0.0116 0.0043 0.0025; 0.2341 0.5142 0.2567", "Hf": "0.0153 0.0088 0.4988; 0.9820 0.2451 0.2507; 0.9812 0.2426 0.7506; 0.0155 0.5089 0.0005; 0.0158 0.5083 0.5032; 0.9844 0.7421 0.2496; 0.9828 0.7395 0.7495; 0.2334 0.0115 0.2538; 0.2321 0.0043 0.7455; 0.2596 0.2310 0.9806; 0.2644 0.2406 0.5019; 0.2339 0.5082 0.7507; 0.2661 0.7429 0.9989; 0.2663 0.7448 0.5025; 0.5164 0.0079 0.0021; 0.5174 0.0057 0.5031; 0.5014 0.2358 0.2580; 0.4853 0.2418 0.7509; 0.5143 0.5096 0.9963; 0.5132 0.5120 0.4964; 0.4843 0.7451 0.2490; 0.4841 0.7416 0.7502; 0.7397 0.0071 0.2500; 0.7340 0.0078 0.7517; 0.7655 0.2440 0.0006; 0.7676 0.2426 0.5019; 0.7326 0.5118 0.2497; 0.7320 0.5082 0.7477; 0.7671 0.7387 0.9961; 0.7668 0.7429 0.5001", "O": "0.1447 0.1527 0.1270; 0.1148 0.1468 0.3743; 0.1334 0.1422 0.6218; 0.1208 0.1483 0.8662; 0.0671 0.4060 0.1760; 0.1757 0.4059 0.4426; 0.0645 0.4114 0.6862; 0.1870 0.4107 0.9376; 0.1277 0.6556 0.1214; 0.1131 0.6477 0.3791; 0.1363 0.6427 0.6254; 0.1148 0.6391 0.8726; 0.0708 0.9126 0.1984; 0.1874 0.9158 0.4361; 0.0660 0.9074 0.6779; 0.1882 0.9045 0.9204; 0.3872 0.1396 0.1234; 0.3698 0.1103 0.3737; 0.3870 0.1091 0.6234; 0.3664 0.0994 0.8718; 0.4174 0.3541 0.4045; 0.3159 0.3386 0.6801; 0.4270 0.3427 0.9283; 0.3878 0.6115 0.1225; 0.3707 0.6197 0.3801; 0.3842 0.6050 0.6266; 0.3648 0.6082 0.8740; 0.3216 0.8516 0.1731; 0.4334 0.8466 0.4273; 0.3203 0.8408 0.6776; 0.4376 0.8401 0.9292; 0.6390 0.1425 0.1279; 0.6201 0.1414 0.3801; 0.6365 0.1439 0.6281; 0.6112 0.1435 0.8785; 0.5540 0.4078 0.1738; 0.6739 0.4040 0.4230; 0.5646 0.4070 0.6728; 0.6784 0.4078 0.9250; 0.6343 0.6431 0.1239; 0.6152 0.6446 0.3734; 0.6329 0.6425 0.6222; 0.6161 0.6438 0.8724; 0.5675 0.9145 0.1820; 0.6840 0.9086 0.4287; 0.5673 0.9088 0.6795; 0.6822 0.9110 0.9316; 0.8808 0.1160 0.1311; 0.8656 0.1070 0.3781; 0.8856 0.1069 0.6253; 0.8578 0.1139 0.8717; 0.8125 0.3465 0.1788; 0.9286 0.3438 0.4286; 0.8165 0.3431 0.6768; 0.9336 0.3399 0.9308; 0.8826 0.6066 0.1239; 0.8629 0.6069 0.3736; 0.8832 0.6072 0.6241; 0.8632 0.5984 0.8730; 0.8207 0.8442 0.1730; 0.9323 0.8409 0.4303; 0.8151 0.8409 0.6785; 0.9282 0.8280 0.9224"}}, "notes_on_the_results": {"doubts": ["The cell that is listed as tetragonal is so only on average. It has distorted with the cell's own period, and only 19% of the Hf and Zr that could have eight bonds keep them. An undistorted tetragonal phase would lie higher."]}, "run_times": ["one phase's search with PET-MAD, and its r²SCAN+rVV10 relaxations in our DFT code, 5 runs (95 atoms): 661 to 1,658 s each on 4 vCPUs (AMD EPYC).", "one phase's search with PET-MAD, and its r²SCAN+rVV10 relaxations in our DFT code, 5 runs (95 atoms): 1,033 to 1,772 s each on 8 vCPUs (AMD EPYC).", "tighter r²SCAN+rVV10 relaxations of the phases in our DFT code, 6 runs (95 atoms): 71 to 303 s each on 8 vCPUs (AMD EPYC 9755, Intel Xeon).", "one phase's r²SCAN+rVV10 relaxations in our DFT code as a clamped film, with starts and steps from PET-MAD, 6 runs (95 atoms): 209 to 1,137 s each on 8 vCPUs (AMD EPYC 9755, Intel Xeon).", "r²SCAN+rVV10 single points in our DFT code, with a search for lower electronic states and Bader charges (95 atoms): 2,563 s on 8 vCPUs (Intel Xeon 6975P-C).", "the phases, bands and saddle relaxed again in r²SCAN, in our DFT code, with steps from PET-MAD (95 atoms): 6,939 s on 8 vCPUs (AMD EPYC 9755).", "tighter r²SCAN relaxations of the phases in our DFT code (95 atoms): 414 s on 8 vCPUs (AMD EPYC 9755).", "r²SCAN single points in our DFT code, with a search for lower electronic states (95 atoms): 956 s on 8 vCPUs (AMD EPYC 9755).", "the phases, bands and saddle relaxed again in PBEsol, in our DFT code, with steps from PET-MAD (95 atoms): 1,733 s on 8 vCPUs (AMD EPYC 9755).", "tighter PBEsol relaxations of the phases in our DFT code (95 atoms): 269 s on 8 vCPUs (AMD EPYC 9755).", "PBEsol single points in our DFT code, with a search for lower electronic states (95 atoms): 245 s on 8 vCPUs (AMD EPYC 9755).", "the phases, bands and saddle relaxed again in LDA, in our DFT code, with steps from PET-MAD (95 atoms): 2,013 s on 8 vCPUs (AMD EPYC 9755).", "tighter LDA relaxations of the phases in our DFT code (95 atoms): 316 s on 8 vCPUs (AMD EPYC 9755).", "LDA single points in our DFT code, with a search for lower electronic states (95 atoms): 205 s on 8 vCPUs (AMD EPYC 9755).", "HSE06 single points in our DFT code, with a search for lower electronic states, 2 runs (95 atoms): 62 to 81 s each on one H100."]}